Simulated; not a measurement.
{"film": "amorphous In–Ga–Zn oxide (In:Ga:Zn = 3:1:1)", "defect": "one added H", "series": "Added H atoms in amorphous In–Ga–Zn oxide (In:Ga:Zn = 3:1:1), from site to site", "method": "Plane-wave PAW DFT in our DFT code, at the one k-point (¼, ¼, ¼) and at the film's own fixed lattice. r²SCAN found the structures, with the middle of a smooth cutoff at 330 eV in the searches and then at 540 eV. HSE06, DD-PBE0 and HISS are single points at those structures, at 510 eV. DD-PBE0 has 1/ε∞ = 0.26 of exact exchange, by the film's calculated ε∞, and HISS is a double range-separated hybrid. An even number of electrons was relaxed without spin, and then tested for a lower magnetic state in r²SCAN, but in the hybrids only at saddles with a narrow gap. \"HSE06, relaxed\" is no single point, but has each structure converged again in HSE06. At each charge DFT relaxed starting structures about the site, and for a full shell that stayed there a learned potential proposed more. The lowest form at the site was taken, which needn't be the lowest in the cell. Where hops were searched, it then settled, step by step, into any lower minimum that it reaches with its electrons kept, either over less than 0.2 eV or, if that minimum is no hop away, by a way no higher than its lowest hop. Values are for the settled form unless they say otherwise. H was searched throughout one sphere, of radius 3.5 Å about an O, so its forms lie at different places. At +1 it's a hydroxyl. At −1 it was searched as H⁻ on metal, and separately as a hydroxyl beside two electrons that metals trap within 4.2 Å of the H, and a level takes the lower of those in each method unless it says otherwise. That second search mostly began by drawing two metals together as the O between them made way. It had no learned potential, hops or settling, so how fast its form arises is unknown, and charge 0 wasn't started from it. A hop moves an O or H by over 1.5 Å to another site, or changes what an H is bonded to. It keeps any trapped electrons at every minimum and saddle on its way, and in r²SCAN has a barrier back of at least 0.15 eV. Its barrier is r²SCAN's highest saddle over the start, with no zero-point energy or correction for images. Where it has several, those within 0.1 eV of that one were tested too, and some lower ones, as where its prefactor is large. Its rate adds the waiting time over any of them that lengthens the wait by a quarter or more in some method. An untested one may still be the slowest. A rate is along that one way, and counts no time in any minimum but the start. A hop's end may fall further. A single hop may be undone, so these aren't the activation energies of diffusion. Climbing-image nudged elastic bands (NEBs) ran towards the likeliest neighbouring minima. A saddle was sought at each hump, and any that converged was relaxed down both sides, until saddles, or NEBs with no hump, joined the two ends, or a few rounds had run. The lowest hops found are given, with each sort of end in turn. Rates are from harmonic transition-state theory with quantum modes and no thermal expansion, times Skodje and Truhlar's tunnelling factor for a parabolic barrier. A prefactor is one saddle's rate divided by exp(−barrier/kT), so it includes the zero-point energy, which the barrier leaves out. Every method's rate has r²SCAN's prefactor, in which any other mode within 15 cm⁻¹ of zero counts as 15. The modes are the whole cell's, at the lower cutoff. Structures and charges are r²SCAN's. In, Ga and Zn count as bonded to O within 2.65, 2.35 and 2.5 Å, and to H within 2.45, 2.2 and 2.25. A bond to O is broken or made if it passes that by 0.15 Å on both sides. Coordinates are in Å from the O, the vacant site, the H or the middle of two H.", "film's_making": "The film is modelled by 8 cubic, periodic and stoichiometric cells of 168 atoms, with no surface and no hydrogen of their own. A learned potential cooled each from a melt, at 10 K/ps from 1,900 to 700 K, at no pressure. r²SCAN relaxed the cells to zero pressure, though a cube keeps a shear stress of about 1 GPa, and aged them: it put a vacancy (neutral, and +2) or a proton at each O, or a hydride beside each metal atom, relaxed, undid that and relaxed again, and kept any form that was over 0.04 eV lower with no O–O or metal–metal bond. A wider search can still find lower ones. A sputtered or ALD film isn't made so, and its structure may differ.", "known_errors": "At 34 sites r²SCAN's search was repeated with twice the effort and another seed. Of their 50 lowest barriers, 37 stayed within 0.05 eV. The rest moved by a median of 24%, and three several-fold, mostly as the defect began in another form. At the full cutoff and with opposite finite differences, 12 hops' r²SCAN prefactors moved by 0.08 of a decade (root mean square; 20%), but the harmonic approximation itself wasn't tested. Converged again in cells eight times as large, in r²SCAN at the lower cutoff, 61 barriers moved by 0.10 eV (root mean square; 12% of their mean), and most where the defect rearranges the film widely. Nine more had saddles whose filled level lay over r²SCAN's conduction edge or within 0.3 eV of it, and at least four of those ionised. Even with their electrons kept at the defect, the nine fell by 25% on average (17% in HSE06 at those structures), and two by over 75%. At the same structures, 31 r²SCAN barriers differed in VASP by 0.05 eV (root mean square; 6%). Against the RPA at the same structures, 36 barriers of defects with H were on average 12% lower in r²SCAN, and 7 to 8% in HSE06 and DD-PBE0, while HISS's scattered by 12%. For 24 of bare vacancies, the root mean square difference was 5% in HSE06 and DD-PBE0, 10% in r²SCAN and 14% in HISS. ", "lab_check": "We found no measurement of single hops in a film, or of H⁻'s, so only H⁺'s long-range diffusion was tested. For H⁺ in crystalline In₂O₃, HSE06's diffusivity at 450 °C was 6 times the measured one, within our bar of 30 times, but its activation energy was 44% (0.21 eV) too high, which misses our bar of 25%. In amorphous InGaZnO₄, HSE06's diffusivity (a geometric mean of eight cells) was off from four measured ones by a factor of 12 (from the logarithms' root mean square), within the bar of 30, being about 12 times too low at 100 °C and 19 times too high at 400. Its activation energy was 54% (0.44 eV) over the slope through those four, which misses the bar of 25%, and the other methods' were 46 to 68% over. The search was widened after the first comparison, in which HSE06 had a factor of 14 and 61%. The four are from one study, by way of a later paper's figure, of films rich in H whose ratio we took to be 1:1:1, and don't lie on one line: deuterium's slope up to 200 °C is 0.89 eV, and H's from 300 °C is 1.29. In crystalline ZnO, where we set no bar as measured slopes disagree, HSE06's diffusivity at 300 °C was about 85 times two measured ones, which traps may lower. Models of films' anneals and transistors' drift that were built on like calculations have missed their tests against measurements.", "cell": {"atoms": "In42 Ga14 Zn14 O98", "side_Å": 13.01, "film's_density_g/cm³": 6.27}, "site": "cell 1, site 95, an O that was chosen at random, apart from its cell's others", "charges": [{"charge": "+1", "start": {"hydrogen_is": "a hydroxyl", "hydrogen": [{"nearest_O_Å": 0.965, "next_O_Å": 2.69, "between_those_O_Å": 3.34, "nearest_O's_metals": "Zn at 1.99 Å (4 O), Zn at 2.06 Å (4 O), In at 2.35 Å (6 O)", "Bader_charge_e": 0.6}]}, "search": "18 relaxations at neighbouring places, 63 NEBs and 72 saddles, after pooling with another search in this cell", "hops": [{"hop": "the proton moves to another O", "saddles_on_the_way": 1, "H_moves_Å": [2.03], "film's_change": {"furthest_move": "Zn by 0.23 Å"}, "saddle": {"its_unstable_mode_moves_most": "H", "hydrogen": [{"nearest_O_Å": 1.16, "next_O_Å": 1.39, "between_those_O_Å": 2.53, "nearest_O's_metals": "Ga at 1.93 Å (5 O), Zn at 2.17 Å (4 O), In at 2.24 Å (5 O)", "Bader_charge_e": 0.63}], "atoms_within_3.5_Å_of_the_moving_H_xyz": "H 0.00 0.00 0.00; O -0.67 0.89 0.34; O 0.98 -0.98 -0.07; Zn -0.90 -0.07 2.28; Ga 0.49 2.27 1.02; Zn 2.57 0.10 0.54; O 2.18 1.97 0.31; O -0.62 -1.91 2.21; O 0.31 1.33 2.78; Zn 2.07 -1.80 -1.44; O -1.06 -0.33 -2.90; In -2.80 1.57 0.42; O -2.65 -1.79 -0.73; In 1.51 -2.41 1.75; Ga -1.65 -2.08 -2.28", "imaginary_wavenumber_cm⁻¹": 916}, "end": {"hydrogen_is": "a hydroxyl", "hydrogen": [{"nearest_O_Å": 0.972, "next_O_Å": 2.54, "between_those_O_Å": 3.47, "nearest_O's_metals": "Ga at 1.95 Å (5 O), Zn at 2.19 Å (4 O), In at 2.27 Å (6 O)", "Bader_charge_e": 0.61}]}, "end_over_the_start_eV": {"r²SCAN": 0.55, "HSE06": 0.61, "DD-PBE0": 0.62, "HISS": 0.72, "HSE06, relaxed": 0.61}, "barrier_eV": {"r²SCAN": 0.93, "HSE06": 1.08, "DD-PBE0": 1.11, "HISS": 1.37, "HSE06, relaxed": 1.05}, "barrier's_range_across_methods": {"eV": 0.44, "percent_of_their_mean": 40}, "zero-point_change_eV": -0.19, "rates": {"100 °C": {"prefactor_THz": 13000.0, "log10_of_the_rate_per_second": {"r²SCAN": 3.6, "HSE06": 1.5, "DD-PBE0": 1.1, "HISS": -2.4, "HSE06, relaxed": 1.9}, "range_in_decades": 6.0, "H's_rate_over_D's": 4.9}, "250 °C": {"prefactor_THz": 2600.0, "log10_of_the_rate_per_second": {"r²SCAN": 6.5, "HSE06": 5.0, "DD-PBE0": 4.7, "HISS": 2.2, "HSE06, relaxed": 5.3}, "range_in_decades": 4.3, "H's_rate_over_D's": 3.1}, "400 °C": {"prefactor_THz": 1200.0, "log10_of_the_rate_per_second": {"r²SCAN": 8.1, "HSE06": 7.0, "DD-PBE0": 6.8, "HISS": 4.8, "HSE06, relaxed": 7.2}, "range_in_decades": 3.3, "H's_rate_over_D's": 2.5}}, "notes": ["Its prefactor is unusually large, as the modes are much softer at the saddle. The harmonic rate may be too high."]}, {"hop": "the proton moves to another O", "saddles_on_the_way": 2, "at_the_highest": "a rearrangement on the way", "H_moves_Å": [1.38], "film's_change": {"furthest_move": "Ga by 1.32 Å", "move_over_0.5_Å": "1 Ga and 3 O", "bonds_broken": "2 In–O and 2 Ga–O", "bonds_made": "1 In–O and 1 Ga–O"}, "saddle": {"its_unstable_mode_moves_most": "Ga", "hydrogen": [{"nearest_O_Å": 0.982, "next_O_Å": 1.8, "between_those_O_Å": 2.7, "nearest_O's_metals": "Zn at 2.01 Å (5 O), Zn at 2.02 Å (4 O), In at 2.60 Å (6 O)", "Bader_charge_e": 0.6}], "moving_O's_metals": "Zn at 2.01 Å (5 O), Zn at 2.02 Å (4 O), In at 2.60 Å (6 O)", "atoms_within_3.5_Å_of_the_moving_O_xyz": "O 0.00 0.00 0.00; H -0.82 -0.08 0.53; Zn 1.40 -0.88 -1.13; Zn 1.32 1.32 0.78; In 0.49 -1.29 2.20; O 2.69 0.16 -0.11; O -1.65 -0.52 2.06; O 1.36 0.50 2.50; Ga -2.34 -0.59 -1.65; O -1.34 -2.04 -1.81; O 1.03 -2.83 -1.22; O 1.20 -0.58 -3.03; Ga -0.71 -3.22 -0.40; O 0.08 -3.08 1.29; Zn -2.09 1.31 2.31; O -2.09 2.57 0.70; O 0.98 3.19 0.59; O -2.06 0.95 -2.58"}, "end": {"hydrogen_is": "a hydroxyl", "hydrogen": [{"nearest_O_Å": 1.012, "next_O_Å": 1.59, "between_those_O_Å": 2.6, "nearest_O's_metals": "Zn at 1.95 Å (4 O), In at 2.24 Å (6 O), In at 2.48 Å (5 O)", "Bader_charge_e": 0.61}]}, "end_over_the_start_eV": {"r²SCAN": 0.52, "HSE06": 0.47, "DD-PBE0": 0.47, "HISS": 0.46, "HSE06, relaxed": 0.47}, "barrier_eV": {"r²SCAN": 1.09, "HSE06": 1.08, "DD-PBE0": 1.08, "HISS": 1.08, "HSE06, relaxed": 1.08}, "barrier's_range_across_methods": {"eV": 0.02, "percent_of_their_mean": 2}, "notes": ["It has no rates, as the start or the saddle has another imaginary mode, or the saddle none."]}, {"hop": "the proton moves to another O", "saddles_on_the_way": 5, "H_moves_Å": [3.6], "film's_change": {"furthest_move": "Ga by 1.51 Å", "move_over_0.5_Å": "1 Ga and 2 O", "bonds_broken": "1 In–O and 1 Ga–O", "bonds_made": "1 In–O and 1 Ga–O"}, "saddle": {"its_unstable_mode_moves_most": "H", "hydrogen": [{"nearest_O_Å": 1.176, "next_O_Å": 1.32, "between_those_O_Å": 2.45, "nearest_O's_metals": "Ga at 1.91 Å (5 O), Zn at 2.12 Å (5 O), In at 2.22 Å (6 O)", "Bader_charge_e": 0.61}], "atoms_within_3.5_Å_of_the_moving_H_xyz": "H 0.00 0.00 0.00; O 0.60 -0.56 -0.84; O -0.56 0.19 1.18; Zn 1.16 -1.23 1.09; Ga -2.37 -0.29 0.78; O -1.92 -2.03 0.28; O -2.58 0.96 -0.58; Zn 0.45 1.18 2.52; In -0.31 -2.56 -1.17; Ga 2.33 -0.41 -1.67; O 2.12 0.11 2.00; Ga -1.56 1.92 -1.80; O 0.47 -2.98 0.83; O 2.05 2.66 -0.03; O 2.89 -1.85 0.05", "imaginary_wavenumber_cm⁻¹": 996}, "end": {"hydrogen_is": "a hydroxyl", "hydrogen": [{"nearest_O_Å": 0.967, "next_O_Å": 2.31, "between_those_O_Å": 3.22, "nearest_O's_metals": "Ga at 1.97 Å (5 O), Zn at 2.03 Å (4 O), In at 2.30 Å (6 O)", "Bader_charge_e": 0.58}]}, "end_over_the_start_eV": {"r²SCAN": 0.6, "HSE06": 0.68, "DD-PBE0": 0.69, "HISS": 0.82, "HSE06, relaxed": 0.67}, "barrier_eV": {"r²SCAN": 1.33, "HSE06": 1.37, "DD-PBE0": 1.39, "HISS": 1.53, "HSE06, relaxed": 1.36}, "barrier's_range_across_methods": {"eV": 0.2, "percent_of_their_mean": 14}, "zero-point_change_eV": -0.13, "rates": {"100 °C": {"prefactor_THz": 1300.0, "log10_of_the_rate_per_second": {"r²SCAN": -2.8, "HSE06": -3.4, "DD-PBE0": -3.7, "HISS": -5.5, "HSE06, relaxed": -3.3}, "range_in_decades": 2.7, "H's_rate_over_D's": 5.1}, "250 °C": {"prefactor_THz": 320.0, "log10_of_the_rate_per_second": {"r²SCAN": 1.7, "HSE06": 1.3, "DD-PBE0": 1.1, "HISS": -0.2, "HSE06, relaxed": 1.4}, "range_in_decades": 1.9, "H's_rate_over_D's": 3.1}, "400 °C": {"prefactor_THz": 160.0, "log10_of_the_rate_per_second": {"r²SCAN": 4.3, "HSE06": 3.9, "DD-PBE0": 3.8, "HISS": 2.8, "HSE06, relaxed": 4.0}, "range_in_decades": 1.5, "H's_rate_over_D's": 2.5}}}, {"hop": "the proton moves to another O", "saddles_on_the_way": 4, "H_moves_Å": [2.77], "film's_change": {"furthest_move": "Ga by 1.47 Å", "move_over_0.5_Å": "1 Ga, 3 O and 1 Zn", "bonds_broken": "1 In–O and 2 Ga–O", "bonds_made": "1 In–O and 1 Ga–O"}, "saddle": {"its_unstable_mode_moves_most": "H", "hydrogen": [{"nearest_O_Å": 1.063, "next_O_Å": 1.51, "between_those_O_Å": 2.46, "nearest_O's_metals": "Zn at 1.94 Å (5 O), In at 2.10 Å (6 O), In at 2.17 Å (6 O)", "Bader_charge_e": 0.62}], "atoms_within_3.5_Å_of_the_moving_H_xyz": "H 0.00 0.00 0.00; O 0.65 0.02 0.84; O -0.46 -0.80 -1.19; In 0.20 -2.03 0.82; Zn 1.97 1.04 -0.17; Zn -2.28 0.60 1.08; O -1.90 -1.27 1.30; O 0.87 2.61 -0.63; Zn 1.07 -1.33 -2.31; O -1.08 1.95 1.87; O 2.55 -0.45 -1.35; O -2.22 1.85 -0.52; In 0.46 0.85 2.84; Ga -0.86 2.92 0.07; Ga -1.98 -0.92 -2.32", "imaginary_wavenumber_cm⁻¹": 149}, "end": {"hydrogen_is": "a hydroxyl", "hydrogen": [{"nearest_O_Å": 0.99, "next_O_Å": 1.8, "between_those_O_Å": 2.65, "nearest_O's_metals": "Zn at 2.04 Å (4 O), In at 2.10 Å (6 O), In at 2.18 Å (6 O)", "Bader_charge_e": 0.57}]}, "end_over_the_start_eV": {"r²SCAN": 1.25, "HSE06": 1.32, "DD-PBE0": 1.33, "HISS": 1.47, "HSE06, relaxed": 1.31}, "barrier_eV": {"r²SCAN": 1.48, "HSE06": 1.6, "DD-PBE0": 1.62, "HISS": 1.82, "HSE06, relaxed": 1.61}, "barrier's_range_across_methods": {"eV": 0.34, "percent_of_their_mean": 21}, "zero-point_change_eV": -0.08, "other_saddles_that_slow_it": [{"over_r²SCAN's_highest_eV": {"r²SCAN": -0.02, "HSE06": -0.03, "DD-PBE0": -0.03, "HISS": -0.03}, "imaginary_wavenumber_cm⁻¹": 72, "zero-point_change_eV": -0.02, "prefactor_THz": {"100 °C": 5.8, "250 °C": 5.2, "400 °C": 4.9}}], "rates": {"100 °C": {"prefactor_THz": 71.0, "log10_of_the_rate_per_second": {"r²SCAN": -7.0, "HSE06": -8.6, "DD-PBE0": -8.8, "HISS": -11.5, "HSE06, relaxed": -8.6}, "range_in_decades": 4.5, "H's_rate_over_D's": 1.1}, "250 °C": {"prefactor_THz": 38.0, "log10_of_the_rate_per_second": {"r²SCAN": -1.4, "HSE06": -2.5, "DD-PBE0": -2.7, "HISS": -4.6, "HSE06, relaxed": -2.6}, "range_in_decades": 3.2, "H's_rate_over_D's": 1.1}, "400 °C": {"prefactor_THz": 27.0, "log10_of_the_rate_per_second": {"r²SCAN": 1.7, "HSE06": 0.8, "DD-PBE0": 0.7, "HISS": -0.8, "HSE06, relaxed": 0.8}, "range_in_decades": 2.5, "H's_rate_over_D's": 1.1}}, "notes": ["Its rates, and H's over D's (in r²SCAN), count the other saddle given too, while the barrier and the prefactor beside them are those of r²SCAN's highest alone. A height over it is from single points at both saddles, as the search left them, with spin tested only at a narrow gap. Relaxed HSE06 takes HSE06's."]}], "notes": ["The search ended while the defect was still finding lower forms, so few of this one's hops were tried."]}, {"charge": "−1", "start": {"hydrogen_is": "H on metal", "hydrogen": [{"nearest_O_Å": 2.494, "its_metals": "Zn at 1.70 Å (3 O), In at 1.88 Å (5 O)", "Bader_charge_e": -0.48}]}, "search": "62 relaxations at neighbouring places, 15 NEBs and 25 saddles", "ionising": "It can give electrons to the conduction band, as it becomes a hydroxyl. In r²SCAN the lowest such way found has its top 0.83 eV over the start. That is only an upper bound, and has no rate, since the band lies well over its true edge at this k-point.", "hops": [{"hop": "H moves among the metals", "saddles_on_the_way": 3, "H_moves_Å": [3.1], "film's_change": {"furthest_move": "O by 1.14 Å", "move_over_0.5_Å": "2 O and 1 Zn", "bonds_broken": "1 In–O and 1 Zn–O", "bonds_made": "1 Ga–O and 2 Zn–O"}, "saddle": {"its_unstable_mode_moves_most": "H", "hydrogen": [{"nearest_O_Å": 2.338, "its_metals": "In at 1.71 Å (3 O), In at 2.27 Å (5 O)", "Bader_charge_e": -0.33}], "atoms_within_3.5_Å_of_the_moving_H_xyz": "H 0.00 0.00 0.00; In 0.17 -0.61 1.59; In 0.93 -0.29 -2.05; O -2.03 0.85 -0.78; O -0.75 -1.52 -1.61; O 2.20 0.63 -0.68; Zn 1.10 2.17 -0.07; O -0.98 0.99 2.36; O 2.12 -0.59 2.24; In -2.48 1.81 0.93; In -2.83 -0.95 -1.23; O -0.61 3.24 0.11; O -0.58 -2.43 2.19; O 1.92 -2.21 -1.77; In 0.06 -3.29 -1.05; O -0.51 0.61 -3.36", "imaginary_wavenumber_cm⁻¹": 129}, "end": {"hydrogen_is": "H on metal", "hydrogen": [{"nearest_O_Å": 2.414, "its_metals": "Zn at 1.63 Å (5 O), In at 1.88 Å (4 O), In at 2.39 Å (5 O)", "Bader_charge_e": -0.42}]}, "end_over_the_start_eV": {"r²SCAN": 0.34, "HSE06": 0.38, "DD-PBE0": 0.38, "HISS": 0.48, "HSE06, relaxed": 0.38}, "barrier_eV": {"r²SCAN": 0.78, "HSE06": 0.77, "DD-PBE0": 0.78, "HISS": 0.86, "HSE06, relaxed": 0.78}, "barrier's_range_across_methods": {"eV": 0.09, "percent_of_their_mean": 11}, "zero-point_change_eV": -0.05, "rates": {"100 °C": {"prefactor_THz": 71.0, "log10_of_the_rate_per_second": {"r²SCAN": 3.3, "HSE06": 3.4, "DD-PBE0": 3.4, "HISS": 2.2, "HSE06, relaxed": 3.4}, "range_in_decades": 1.2, "H's_rate_over_D's": 1.2}, "250 °C": {"prefactor_THz": 60.0, "log10_of_the_rate_per_second": {"r²SCAN": 6.3, "HSE06": 6.3, "DD-PBE0": 6.3, "HISS": 5.5, "HSE06, relaxed": 6.3}, "range_in_decades": 0.9, "H's_rate_over_D's": 1.1}, "400 °C": {"prefactor_THz": 56.0, "log10_of_the_rate_per_second": {"r²SCAN": 7.9, "HSE06": 8.0, "DD-PBE0": 7.9, "HISS": 7.3, "HSE06, relaxed": 7.9}, "range_in_decades": 0.7, "H's_rate_over_D's": 1.1}}}]}], "note_on_the_runs": "A run of rough relaxations has up to four, with the time of all and the steps of the longest.", "run_times": ["rough r²SCAN relaxations of a search, in our DFT code, 23 runs (169 atoms): 131 to 580 s each on 8 vCPUs (AMD EPYC, Intel Xeon).", "rough r²SCAN bands, with their saddles and descents, in our DFT code, 78 runs (169 atoms): 117 to 2,497 s each on 8 vCPUs (AMD EPYC, Intel Xeon).", "a rough r²SCAN saddle and its descents, in our DFT code (169 atoms): 717 s on 4 vCPUs (AMD EPYC 9755).", "r²SCAN saddle search and single point, in our DFT code, 6 runs (169 atoms): 195 to 642 s each on 8 vCPUs (AMD EPYC, AMD EPYC 9755, Intel Xeon).", "single points in HSE06, DD-PBE0, HISS, with the search for lower states, in our DFT code, 8 runs (169 atoms): 39 to 58 s each on one H100.", "HSE06 saddle search and single point, in our DFT code, 4 runs (169 atoms): 33 to 45 s each on one H100.", "r²SCAN relaxation and single point, in our DFT code, 5 runs (169 atoms): 159 to 295 s each on 8 vCPUs (AMD EPYC, Intel Xeon).", "HSE06 relaxation and single point, in our DFT code, 4 runs (169 atoms): 24 to 32 s each on one H100.", "the whole cell's rough r²SCAN force constants, by finite differences, in our DFT code, 7 runs (169 atoms): 176 to 231 s each on one H100.", "single points in HSE06, DD-PBE0, HISS, with the search for lower states, in our DFT code, 2 runs (169 atoms): 52 to 54 s each on one H200.", "HSE06 saddle search and single point, in our DFT code (169 atoms): 32 s on one H200.", "HSE06 relaxation and single point, in our DFT code (169 atoms): 25 s on one H200.", "the whole cell's rough r²SCAN force constants, by finite differences, in our DFT code (169 atoms): 208 s on one H200.", "single points in r²SCAN, HSE06, DD-PBE0, HISS, with the search for lower states, in our DFT code, 4 runs (169 atoms): 41 to 57 s each on one H100."]}